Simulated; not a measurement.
{"formula": "CaAl2Ge2O8", "space_group": "P-3", "property": "electronic permittivity and Born charges", "method": {"name": "HSE06 perturbation theory, with the ions held, on the structure from r²SCAN", "program": "dft", "known_error": "In our tests of HSE06 on 19 crystals without moments, the electronic permittivity was typically 2% from the measured one, and at worst 35% too low."}, "notes": ["The indices and the reflectance, at normal incidence, hold well below the gap and above the vibrations, and the polarisability is by Clausius and Mossotti's relation. A single permittivity is a mean over directions, and the single index and the reflectance follow from the mean electronic permittivity. The principal indices are listed lowest first, and the birefringence is their spread.", "Tensors have x along a and y in the plane of a and b, and a Born tensor is that of the atom at its site's listed position, with a row for each direction of the field. An element's sites are numbered in the structure's order.", "The structure's stability wasn't tested in HSE06.", "The remaining notes are on the crystal's structure and ground state.", "The gap in r²SCAN is typically 20 to 30% too narrow, by our tests."], "values": {"electronic_permittivity": 2.62, "refractive_index": 1.62, "principal_refractive_indices": [1.616, 1.618, 1.618], "birefringence": 0.002, "reflectance_below_the_gap": 0.056, "electronic_polarisability_Å3_per_formula_unit": 14.9, "electronic_permittivity_tensor": [[2.62, 0, 0], [0, 2.62, 0], [0, 0, 2.61]], "born_charges_e": [{"site": "Ca", "mean": 2.5, "tensor": [[2.47, 0.13, 0], [-0.13, 2.47, 0], [0, 0, 2.56]]}, {"site": "Al", "mean": 2.69, "tensor": [[2.67, -0.21, 0], [0.21, 2.67, 0], [0, 0, 2.73]]}, {"site": "Ge", "mean": 3.16, "tensor": [[3.14, 0.05, 0], [-0.05, 3.14, 0], [0, 0, 3.21]]}, {"site": "O1", "mean": -1.72, "tensor": [[-1.18, 0.01, 0], [-0.01, -1.18, 0], [0, 0, -2.79]]}, {"site": "O2", "mean": -1.79, "tensor": [[-2.09, -0.36, -0.1], [-0.41, -1.81, 0.31], [-0.12, 0.33, -1.48]]}]}, "measured": ["Measured on CaAl2(GeO4)2 (phase not stated): refractive index 1.647 (at 589 nm, greatest principal value).", "Measured on CaAl2(GeO4)2 (phase not stated): refractive index 1.641 (at 589 nm, least principal value)."], "structure": {"cell": {"a": 5.232, "c": 7.496}, "sites": [["Ca", "1a", 0, 0, 0], ["Al", "2d", "1/3", "2/3", 0.2737], ["Ge", "2d", "1/3", "2/3", 0.727], ["O", "2d", "1/3", "2/3", 0.5005], ["O", "6g", 0.0009, 0.3747, 0.8121]], "relaxed_in": "r²SCAN", "starting_structure": "a calculated one, made by putting other elements into a structure from the Materials Project or the Crystallography Open Database and relaxing it with the learned potential PET-OMat"}, "ground_state": {"method": "r²SCAN", "program": "dft", "energy_above_hull_meV_per_atom": 42, "magnetic_order": "none"}, "run_times": {"this_property": ["HSE06 single point (13 atoms, 18 k-points): 6 s on 16 vCPUs (AMD EPYC).", "HSE06 DFPT permittivity and Born charges with their ground state (13 atoms, 18 k-points, further k-points of its own for the field's response): 32 s on 16 vCPUs (AMD EPYC).", "Together these used 10 vCPU-minutes."]}}